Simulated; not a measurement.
{"material": "amorphous Hf₅₁La₄₉ oxide", "nominal_atomic_percent": {"Hf": 18.51, "La": 17.79, "O": 63.7}, "how_its_cells_were_made": "The learned potential PET-MAD-S 1.6 cooled 6 melts of about 101 atoms (starting temperature 4400 to 4500 K) at 97 to 99 K/ps, with its pressure corrected to DFT's, to 45% of their starting temperature, and then to 300 K in a few ps. VASP, in r²SCAN+rVV10 without spin, then relaxed each glass's atoms and volume at 0 K. Springs kept the hot anions from pairing. So fast a quench leaves more disorder than a real glass has, and the composition may really crystallise or unmix.", "cell": "Number 1 of 6. One cell's values scatter about the glass's.", "atoms_in_the_cell": {"Hf": 19, "La": 18, "O": 65}, "structure": {"method": "A learned potential's quench, last relaxed in r²SCAN+rVV10 by our DFT code.", "cubic_cell_side_angstrom": 11.474, "positions_angstrom": {"Hf": [[5.43, 11.13, 1.64], [10.3, 2.31, 11.17], [0.41, 8.07, 6.51], [9.08, 6.21, 5.21], [1.3, 1.79, 6.67], [3.79, 7.96, 1.44], [7.75, 11.46, 3.99], [3.92, 4.78, 3.13], [6.54, 11.31, 7.31], [4.96, 2.78, 7.94], [3.11, 0.15, 9.45], [0.7, 4.86, 4.4], [1.72, 8.51, 9.58], [6.11, 5.9, 7.4], [9.94, 7.9, 10.94], [2.45, 10.39, 4.02], [6.99, 7.26, 1.79], [1.66, 3.1, 9.89], [3.69, 2.3, 1.18]], "La": [[7.72, 4.77, 10.42], [2.65, 5.28, 7.06], [4.33, 5.23, 10.62], [8.72, 2.75, 6.71], [10.59, 11.18, 8.76], [10.84, 5.19, 8.65], [9.77, 4.93, 2.08], [11.05, 1.23, 3.77], [7.01, 1.41, 10.33], [5.98, 8.9, 10.18], [10.65, 8.6, 3.14], [4.25, 1.64, 4.68], [6.95, 3.3, 2.68], [8.92, 10.62, 0.78], [1.19, 5.79, 0.45], [6.3, 8.41, 4.86], [3.76, 9.1, 6.96], [1.26, 10.97, 0.93]], "O": [[5.5, 1.53, 0.8], [4.47, 9.7, 0.64], [3.08, 2.98, 2.99], [6.27, 6.53, 9.24], [9.22, 3.34, 9.34], [3.32, 2.28, 9.14], [10.9, 1.1, 6.76], [8.1, 0.62, 8.11], [0.5, 4.33, 2.51], [6.74, 3.95, 7.35], [2.46, 9.06, 2.47], [4.94, 4.04, 1.44], [0.14, 9.13, 8.12], [11.39, 4.05, 10.91], [0.23, 7.25, 10.14], [3.65, 9.61, 9.25], [7.34, 10.49, 5.61], [6.0, 9.43, 7.78], [8.55, 4.61, 4.07], [2.72, 7.64, 11.15], [4.5, 4.79, 8.19], [0.57, 10.69, 3.24], [2.11, 5.14, 9.58], [3.55, 0.29, 2.47], [5.25, 7.45, 2.94], [4.7, 6.97, 6.4], [6.21, 1.07, 3.25], [1.39, 10.41, 10.15], [8.61, 3.04, 0.68], [3.08, 6.08, 1.79], [8.74, 1.68, 4.45], [2.13, 0.24, 7.75], [7.51, 5.45, 1.34], [0.43, 3.09, 5.17], [7.42, 6.83, 6.16], [5.81, 3.36, 9.9], [3.4, 2.83, 6.54], [9.4, 10.74, 3.18], [9.36, 9.54, 10.0], [1.95, 0.76, 4.95], [8.15, 7.44, 3.5], [5.39, 4.0, 4.2], [0.34, 1.53, 9.98], [10.57, 6.85, 1.2], [9.49, 4.95, 6.73], [10.75, 6.22, 3.91], [10.89, 9.41, 0.84], [9.21, 6.35, 9.89], [1.69, 9.03, 5.33], [0.98, 3.41, 7.95], [11.0, 1.28, 1.34], [10.15, 8.11, 5.55], [2.83, 0.95, 11.33], [2.59, 5.35, 4.58], [5.21, 0.57, 8.82], [5.45, 7.17, 0.31], [0.49, 6.05, 6.38], [2.67, 3.67, 0.13], [8.09, 8.29, 0.52], [6.71, 10.85, 11.43], [4.26, 10.34, 5.0], [5.89, 1.54, 6.45], [9.26, 0.72, 10.6], [2.19, 7.6, 7.82], [6.76, 10.04, 2.72]]}}, "density": {"method": "The volume that VASP's r²SCAN+rVV10 gave after the learned potential's quench.", "known_error": "It was 4% from the measured density (root mean square) in 45 oxide glasses and dense films.", "g_per_cm3": 7.62}, "thermal_conductivity": {"method": "Calculated by the harmonic theory of Allen and Feldman, in r²SCAN+rVV10 without spin, by our plane-wave PAW DFT code. That relaxed the cell's atoms again at its volume, to 0.003 eV/Å, and found its force constants by perturbation theory, at 500 eV and Γ. They were interpolated to 4×4×4 wavevectors, with the long-ranged forces of the Born charges. A mode's diffusivity sums its couplings to the others by the heat flux, and we gave that sum's delta function a Gaussian's standard deviation of 0.91 meV, which is four spacings of the lower half of the modes. The modes have Bose–Einstein statistics, and the structure is frozen at every temperature. Anharmonicity, the long free paths of sound waves, any electrons' heat and a film's interfaces are left out.", "known_error": "It usually reads low, and it failed its check on films. For about 55 bulk oxide glasses at room temperature, it gave a median 0.8 of the measured value, and 0.65 to 1.1 for eight in ten. About a quarter of those were measured as diffusivities, which we multiplied by our own heat capacities. For 19 oxide and nitride films the median was 0.8 too, but that range was 0.5 to 1.6, and it predicted the changes between one laboratory's films no better than assuming none. In–Zn and In–Ga–Zn oxides read 0.45 to 0.75, and no oxide of Hf or Zr could be checked. Other temperatures are nearly unchecked, and the cold values can be much lower still, as Si₃N₄'s was at 100 K.", "cautions": ["Some of these results are doubtful; see the notes after them."], "at_300_k_w_per_m_k": 0.762, "along_x_y_and_z_at_300_k_w_per_m_k": [0.754, 0.737, 0.797], "by_temperature_w_per_m_k": {"100 K": 0.417, "150 K": 0.554, "200 K": 0.651, "250 K": 0.717, "300 K": 0.762, "400 K": 0.817, "500 K": 0.847, "600 K": 0.864}, "notes_on_the_results": {"cautions": ["In this cell, some interpolated modes away from Γ are imaginary, and are left out."]}}, "dielectric_response": {"method": "Perturbation theory in r²SCAN+rVV10 by our DFT code, on a shifted 2×2×2 mesh, with the ions' part from the harmonic modes at Γ. One soft mode can dominate that part in a cell.", "known_error": "These weren't themselves checked against measurements. In 356 oxide cells both constants were a median 2% above those of a method in VASP, whose static constant erred by about 25% against measured oxides. That one was 1.6 to 1.8 times too high for five of nine films with much La or Zr, and only 0.4 to 0.6 of the four highest measured constants, those of Nb₂O₅, SrTa₂O₆, LaLuO₃ and a bismuth borate.", "electronic_dielectric_constant": 4.19, "static_dielectric_constant": 26.7, "mean_born_charges_e": {"Hf": 4.73, "La": 4.16, "O": -2.54}}, "run_times": ["r²SCAN+rVV10 relaxation, perturbation theory with a field and Allen–Feldman sums in our DFT code (102 atoms): 833 s on 16 vCPUs (AMD EPYC)."]}